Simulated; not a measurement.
{"formula": "TiCuSi", "space_group": "Pnma", "property": "thermal expansion", "method": {"name": "the quasi-harmonic approximation to first order (Grüneisen's relation), by finite displacements in r²SCAN", "program": "The DFT code for the forces and stresses, with our own scripts for the phonons and their sums", "known_error": "In our test of r²SCAN on 24 metals, mostly elements, the mean coefficient near 300 K was typically 10% from the measured one, and nine in ten were within 27%, while along an axis r²SCAN and PBEsol differed by up to 7 × 10⁻⁶/K in seven metals, and by 17 in a layered one."}, "notes": ["The phonons are frozen waves at 2 special wavevectors, in supercells of up to 24 atoms, with the crystal pulled and pushed by up to 0.8%.", "The modes and the stiffness are kept as at 0 K, so above 300 K a real crystal's coefficient usually rises further than these do.", "The full quasi-harmonic approximation, which lets the crystal soften as it swells and here, as a simplification, takes each frequency as a straight line in the strain, is no surer than the first order.", "In our test, a finer set of wavevectors typically moved the Grüneisen parameter of a group of modes by under 0.1, but by up to 0.4, and its mean frequency by up to 6%.", "The listed modes are at the volume of 0 K, and their Grüneisen parameters are for pressure from all sides. A single mode's is less sure than a group's, above all at a low frequency.", "In a metal the axes are much less sure than their mean.", "Left out are defects, melting and other changes of phase, and any anharmonicity beyond the modes' shift with strain.", "A mean coefficient is over the directions, and at one temperature unless a range is named. The bulk moduli are Reuss's bound. Those at 0 and 300 K are the static lattice's at those temperatures' volumes, so they have only the softening that comes from swelling. The modes are grouped by frequency, and their Grüneisen parameters are weighted by heat capacity. Those, the thermal pressures and any compliances are at the volume of 0 K with zero-point motion, and the mean coefficient is the thermal pressure over three times the modulus there.", "Wavevectors q are in the reciprocal axes of the conventional cell."], "structure": {"cell": {"a": 6.17, "b": 3.732, "c": 7.082}, "sites": [["Ti", "4c", 0.0174, 0.25, 0.1842], ["Cu", "4c", 0.1559, 0.25, 0.5688], ["Si", "4c", 0.2689, 0.25, 0.885]], "relaxed_in": "r²SCAN", "starting_structure": "a calculated one from the Materials Project"}, "values": {"mean_linear_expansion_at_300_K_1e-6_per_K": 9.9, "expansion_by_axis_at_300_K_1e-6_per_K": {"a": 9.8, "b": 9.3, "c": 10.4}, "thermal_pressure_by_axis_at_300_K_MPa_per_K": {"a": 4.4, "b": 4.7, "c": 4.8}, "compliances_at_0_K_per_TPa": {"S11": 5.19, "S22": 7.59, "S33": 5.15, "S12": -2.75, "S13": -0.06, "S23": -2.96}, "mean_linear_expansion_by_temperature_1e-6_per_K": {"100 K": 4.8, "200 K": 8.5, "300 K": 9.9, "400 K": 10.4, "500 K": 10.8, "700 K": 11.1, "1000 K": 11.4, "1300 K": 11.6}, "mean_linear_expansion_from_300_to_1000_K_1e-6_per_K": 10.9, "fully_quasi_harmonic_expansion_at_300_K_1e-6_per_K": 10.3, "electrons_part_of_expansion_1e-6_per_K": 0.2, "mean_gruneisen_parameter_at_300_K": 1.7, "mean_frequency_by_third_of_the_modes_cm-1": {"lowest": 142, "middle": 223, "highest": 369}, "gruneisen_parameter_by_third_of_the_modes": {"lowest": 1.6, "middle": 1.9, "highest": 1.7}, "part_of_mean_expansion_by_third_of_the_modes_1e-6_per_K": {"lowest": 3.3, "middle": 3.6, "highest": 2.8}, "thermal_pressure_at_300_K_MPa_per_K": 4.6, "zero_point_swelling_percent_of_volume": 0.58, "volume_at_300_K_Å3_per_atom": 13.74, "density_at_300_K_g_per_cm3": 5.62, "static_bulk_modulus_GPa": 160, "bulk_modulus_at_0_K_GPa": 157, "bulk_modulus_at_300_K_GPa": 153, "heat_capacity_at_constant_pressure_at_300_K_J_per_K_mol_atoms": 22.8, "specific_heat_at_300_K_J_per_g_K": 0.489, "electrons_part_of_heat_capacity_J_per_K_mol_atoms": 0.4, "calculated_wavevectors": [{"at": "q = (1/2, 0, 1/2)", "percent_of_zone": 50.0, "modes_as_cm-1_and_gruneisen_parameter": [[113, 1.2], [113, 1.2], [124, 1.6], [124, 1.6], [124, 1.8], [124, 1.8], [137, 1.7], [137, 1.7], [148, 1.6], [148, 1.6], [178, 2.03], [178, 2.03], [208, 1.86], [208, 1.86], [213, 1.78], [213, 1.78], [221, 1.96], [221, 1.96], [225, 1.91], [225, 1.91], [233, 1.91], [233, 1.91], [244, 1.78], [244, 1.78], [343, 1.66], [343, 1.66], [354, 1.64], [354, 1.64], [360, 1.76], [360, 1.76], [375, 1.58], [375, 1.58], [383, 1.73], [383, 1.73], [387, 1.69], [387, 1.69]]}, {"at": "q = (1/2, 1/2, 1/2)", "percent_of_zone": 50.0, "modes_as_cm-1_and_gruneisen_parameter": [[115, 1.2], [115, 1.2], [115, 1.2], [115, 1.2], [142, 1.5], [142, 1.5], [142, 1.5], [142, 1.5], [181, 1.86], [181, 1.86], [181, 1.86], [181, 1.86], [211, 1.79], [211, 1.79], [211, 1.79], [211, 1.79], [221, 1.91], [221, 1.91], [221, 1.91], [221, 1.91], [231, 1.78], [231, 1.78], [231, 1.78], [231, 1.78], [340, 1.72], [340, 1.72], [340, 1.72], [340, 1.72], [373, 1.69], [373, 1.69], [373, 1.69], [373, 1.69], [397, 1.62], [397, 1.62], [397, 1.62], [397, 1.62]]}]}, "ground_state": {"method": "r²SCAN", "program": "dft", "energy_above_hull_meV_per_atom": 0, "magnetic_order": "none"}, "notes_on_the_results": {"notes": ["The wavevectors were chosen by the learned potentials PET-OMAD and PET-MAD, which give 11.6 and 11.0 × 10⁻⁶/K for the mean coefficient at 300 K, on structures that the potentials relaxed and DFT didn't. In our tests such a set typically missed a denser one's mean coefficient by 1%, and one time in ten by 4%, and an axis by three times as much.", "No mode at these wavevectors has a negative Grüneisen parameter.", "In DFT the crystal has no imaginary mode at the wavevectors that were calculated for these numbers, near the volume that zero-point motion gives it. The electrons are smeared by 0.25 eV, which can hide an instability that comes from states near the Fermi level. The crystal is stable throughout the zone in the learned potentials PET-OMAD, PET-MAD and PET-OMat, on structures that the potentials relaxed and DFT didn't.", "A separate calculation of its harmonic spectrum, by frozen waves, found no imaginary mode at its own wavevectors."]}, "run_times": {"this_property": ["The learned potential PET-OMAD, relaxation, and quasi-harmonic phonons in supercells (12-atom unit cell): 2.2 min on 4 vCPUs (AMD EPYC).", "The learned potential PET-MAD, relaxation, and quasi-harmonic phonons in supercells (12-atom unit cell): 3.4 min on 4 vCPUs (AMD EPYC).", "The learned potential PET-OMat, relaxation, and quasi-harmonic phonons in supercells (12-atom unit cell): 2.2 min on 4 vCPUs (AMD EPYC).", "r²SCAN single point, 28 runs (12 atoms, 360 k-points): 29 to 47 s each on 4 vCPUs (Intel Xeon), summing to 17 min.", "r²SCAN single point, 66 runs (24 atoms): from 28 s to 1.9 min (both of those: 90 k-points) on 16 vCPUs, summing to 60 min.", "Together these used 18 vCPU-hours."]}}